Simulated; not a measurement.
{"material": "Y3Ru", "space_group": "Pnma (62)", "method": "Plane-wave PAW DFT in our DFT code, on a perfect, fully ordered crystal, which may really be disordered, or stable only at another pressure or temperature. The main method, r²SCAN, relaxed it at 0 K within its space group, and searched its primitive cell for a lower electronic or magnetic state. Its Fermi surface is in r²SCAN, PBEsol, LAK (the meta-GGA of Lebeda, Aschebrock and Kümmel), HSE06 and r²SCAN with spin–orbit coupling, all from that structure and any moments, with no further search. Spin–orbit coupling is left out unless it's named. The interpolated bands were cut into sheets at a row of energies, for a thermal mean at 295 K, and Chambers's formula was summed over the electrons' semiclassical orbits on them, without magnetic breakdown. Except in any section on phonons, the scattering isn't calculated. Every state is assumed to have either the same mean free path λ or the same relaxation time, whose size then cancels from the weak-field Hall coefficient. In r²SCAN, PBEsol, LAK, HSE06 and r²SCAN with spin–orbit coupling the sheets are the program's coarser ones, since the run with the usual ones failed. The Hall tensors for assumed scattering in r²SCAN, PBEsol, LAK, HSE06 and r²SCAN with spin–orbit coupling, at 295 K, and any bands' parts of them, come instead from further runs, in which our own code summed the weak-field limit of Chambers's formula over the sheets' triangles, with no orbits. Those sheets were cut at the usual accuracy.", "definitions": "The Hall tensor R is that of E = (R B) × J, and is negative for electrons. Its mean is a third of its trace. The Hall density is 1/|eR|, from that mean, and counts the carriers only for a single round pocket. ρλ is the resistivity times an equal path, and its mean is that of the mean conductivity. The Hall mobility is the size of the mean R over the mean resistivity, so in an anisotropic metal it mixes directions. It's left out where the anisotropy is extreme, or puts it above the mobility for every choice of axes. The ballistic conductance is per area of the named plane. x lies along a, y in the plane of a and b, and z at right angles to both.", "tests": "Our tests, as shares of a Hall tensor's largest component (or of 0.5e-10 m³/C, if that is more), for assumed scattering: in the main method, finer meshes and sheets moved about 4,000 metals' tensors at 0 K by a median 0.3%, about one in 100 by over 10%, and the worst by 56%. Our own sum over the triangles stands in for the orbits where the usual sheets failed, where ρλ differs over tenfold between directions, or where the tensors at 0 and 295 K lie very far apart. In PBEsol, VASP with BoltzTraP2 repeated 131 cells of up to 8 atoms within a median 2.5% for equal paths and 5% for equal times, though a tenth were over about 20% off, and the worst 73%. The finer settings moved the mean transverse magnetoresistance at 100 T nm by a median 0.3% of itself and up to 20%, where it's over 0.001%. HSE06's k-mesh is twice as coarse as the others', and neither it nor the phonons' meshes were tested.", "lab_check": "Our Hall coefficients missed their lab check, which was fixed beforehand for equal paths. In 15 nonmagnetic compounds at room temperature, two of them silicides and none an aluminide, the main method's differed from the measured ones by a median 59%, with one sign wrong, and 5 of 14 elements' signs were wrong too. For equal times the compounds' differed by 57%, with no sign wrong. With the phonons' own scattering they differed by 39%, with no sign wrong, in the 14 that gave a value. Most of the measurements are of films or were read off figures, and three doubtful ones were left out. Other studies of three of our worst misses, which we looked for only afterwards, differ from those used by up to tenfold and lie nearer to ours, so these figures may overstate our errors up to twofold.", "series": ["Crystals in Pnma with 4 Ru and 4+8 X in the primitive cell: Hall coefficients", "Crystals in Pnma with 4+8 Y and 4 X in the primitive cell: Hall coefficients"], "doubts": ["Some of these results are doubtful; see the notes after them."], "with_the_phonons'_scattering": "Its phonons weren't calculated, so its stability is unchecked too.", "Hall_coefficient_at_295_K_for_assumed_scattering_1e-10_m3_C": {"r²SCAN": {"equal_mean_free_paths": {"field along a": -2.78, "field along b": -8.41, "field along c": 4.59, "mean": -2.2}, "equal_relaxation_times": {"field along a": -4.34, "field along b": -6.52, "field along c": 2.5, "mean": -2.79}}, "PBEsol": {"equal_mean_free_paths": {"field along a": -4.52, "field along b": -8.26, "field along c": 2.96, "mean": -3.27}, "equal_relaxation_times": {"field along a": -7.57, "field along b": -6.49, "field along c": 1.27, "mean": -4.26}}, "LAK": {"equal_mean_free_paths": {"field along a": -3.33, "field along b": -8.06, "field along c": 6.54, "mean": -1.62}, "equal_relaxation_times": {"field along a": -4.2, "field along b": -7.88, "field along c": 3.69, "mean": -2.79}}, "HSE06": {"equal_mean_free_paths": {"field along a": -4.73, "field along b": -5.82, "field along c": 5.86, "mean": -1.56}, "equal_relaxation_times": {"field along a": -2.81, "field along b": -5.45, "field along c": 2.45, "mean": -1.94}}, "r²SCAN with spin–orbit coupling": {"equal_mean_free_paths": {"field along a": -5.8, "field along b": -8.97, "field along c": 4.53, "mean": -3.41}, "equal_relaxation_times": {"field along a": -7.38, "field along b": -7.52, "field along c": 2.62, "mean": -4.09}}}, "its_mean_for_equal_paths": {"sign": "All 5 methods with a value have it negative, though they share that assumption.", "range_across_methods_1e-10_m3_C": 1.85, "as_percent_of_their_mean_size": 77.0}, "from_that_mean": {"r²SCAN": {"sign": "as of electrons", "Hall_density_1e22_per_cm3": 2.83, "Hall_density_per_atom": 0.762, "Hall_mobility_for_each_nm_of_path_cm2_V_s": 0.616}, "PBEsol": {"sign": "as of electrons", "Hall_density_1e22_per_cm3": 1.91, "Hall_density_per_atom": 0.513, "Hall_mobility_for_each_nm_of_path_cm2_V_s": 0.926}, "LAK": {"sign": "as of electrons", "Hall_density_1e22_per_cm3": 3.86, "Hall_density_per_atom": 1.04, "Hall_mobility_for_each_nm_of_path_cm2_V_s": 0.444}, "HSE06": {"sign": "as of electrons", "Hall_density_1e22_per_cm3": 3.99, "Hall_density_per_atom": 1.07, "Hall_mobility_for_each_nm_of_path_cm2_V_s": 0.426}, "r²SCAN with spin–orbit coupling": {"sign": "as of electrons", "Hall_density_1e22_per_cm3": 1.83, "Hall_density_per_atom": 0.492, "Hall_mobility_for_each_nm_of_path_cm2_V_s": 0.922}}, "by_band_in_r²SCAN_for_equal_paths": {"about": "The bands near the Fermi level, upwards in energy, but for those with next to no part. Two that a screw axis sticks together on a face of the zone count as one.", "bands": [{"percent_of_the_conductivity": 0.0, "part_of_the_mean_Hall_coefficient_1e-10_m3_C": 0.008}, {"percent_of_the_conductivity": 47.2, "part_of_the_mean_Hall_coefficient_1e-10_m3_C": 15.4}, {"percent_of_the_conductivity": 52.8, "part_of_the_mean_Hall_coefficient_1e-10_m3_C": -17.6}, {"percent_of_the_conductivity": 0.0, "part_of_the_mean_Hall_coefficient_1e-10_m3_C": -0.006}]}, "magnetoresistance": {"about": "The rise of the resistivity in a field, in % and to no finer than 0.001, for equal paths. It depends only on the field times the path. A mean is over fields and currents along x, y and z. These values have no lab check.", "transverse_mean": {"r²SCAN": {"100 T nm": 4.6, "1000 T nm": 100.0}, "PBEsol": {"100 T nm": 4.5, "1000 T nm": 100.0}, "LAK": {"100 T nm": 4.9, "1000 T nm": 100.0}, "HSE06": {"100 T nm": 5.0, "1000 T nm": 110.0}, "r²SCAN with spin–orbit coupling": {"100 T nm": 5.3, "1000 T nm": 110.0}}, "longitudinal_mean": {"r²SCAN": {"100 T nm": 2.7, "1000 T nm": 44.0}, "PBEsol": {"100 T nm": 2.5, "1000 T nm": 42.0}, "LAK": {"100 T nm": 2.9, "1000 T nm": 45.0}, "HSE06": {"100 T nm": 3.0, "1000 T nm": 48.0}, "r²SCAN with spin–orbit coupling": {"100 T nm": 2.5, "1000 T nm": 38.0}}, "in_r²SCAN_at_100_T_nm": {"field along x": {"current along x": 2.9, "current along y": 5.6, "current along z": 6.1}, "field along y": {"current along x": 4.8, "current along y": 2.6, "current along z": 4.0}, "field along z": {"current along x": 3.6, "current along y": 3.2, "current along z": 2.6}}}, "Fermi_surface": {"r²SCAN": {"rho_lambda_1e-16_ohm_m2": {"along a": 45.2, "along b": 31.4, "along c": 33.4, "mean": 35.7}, "mean_speed_1e5_m_s": 2.5, "ballistic_conductance_1e15_S_m2": {"(001)": 0.22, "(100)": 0.18, "(010)": 0.228, "(110)": 0.197, "(101)": 0.204, "(011)": 0.22, "(111)": 0.21}}, "PBEsol": {"rho_lambda_1e-16_ohm_m2": {"along a": 41.9, "along b": 31.7, "along c": 33.8, "mean": 35.3}, "mean_speed_1e5_m_s": 2.31, "ballistic_conductance_1e15_S_m2": {"(001)": 0.218, "(100)": 0.187, "(010)": 0.224, "(110)": 0.204, "(101)": 0.206, "(011)": 0.221, "(111)": 0.213}}, "LAK": {"rho_lambda_1e-16_ohm_m2": {"along a": 47.8, "along b": 31.2, "along c": 34.0, "mean": 36.4}, "mean_speed_1e5_m_s": 2.53, "ballistic_conductance_1e15_S_m2": {"(001)": 0.218, "(100)": 0.173, "(010)": 0.229, "(110)": 0.194, "(101)": 0.2, "(011)": 0.216, "(111)": 0.205}}, "HSE06": {"rho_lambda_1e-16_ohm_m2": {"along a": 50.1, "along b": 31.1, "along c": 33.8, "mean": 36.7}, "mean_speed_1e5_m_s": 2.89, "ballistic_conductance_1e15_S_m2": {"(001)": 0.217, "(100)": 0.168, "(010)": 0.229, "(110)": 0.19, "(101)": 0.198, "(011)": 0.216, "(111)": 0.203}}, "r²SCAN with spin–orbit coupling": {"rho_lambda_1e-16_ohm_m2": {"along a": 46.5, "along b": 33.4, "along c": 33.8, "mean": 37.0}, "mean_speed_1e5_m_s": 2.42, "ballistic_conductance_1e15_S_m2": {"(001)": 0.216, "(100)": 0.174, "(010)": 0.216, "(110)": 0.189, "(101)": 0.2, "(011)": 0.213, "(111)": 0.203}}}, "at_0_K": {"Hall_coefficient_1e-10_m3_C": {"r²SCAN": {"equal_mean_free_paths": {"field along a": -1.79, "field along b": -14.7, "field along c": 5.36, "mean": -3.72}, "equal_relaxation_times": {"field along a": -2.0, "field along b": -8.99, "field along c": 2.83, "mean": -2.72}}}, "largest_change_of_a_component_with_finer_meshes_and_sheets_in_r²SCAN": {"equal_mean_free_paths": {"1e-10_m3_C": 0.015, "percent_of_the_largest_component": 0.1}, "equal_relaxation_times": {"1e-10_m3_C": 0.029, "percent_of_the_largest_component": 0.3}}}, "copper_calculated_likewise": {"Hall_coefficient_at_295_K_1e-10_m3_C": {"with_the_phonons'_scattering": {"r²SCAN": -0.399, "PBEsol": -0.389, "RPBE": -0.477}, "equal_mean_free_paths": {"r²SCAN": -0.357, "PBEsol": -0.358, "LAK": -0.35, "HSE06": -0.375}, "equal_relaxation_times": {"r²SCAN": -0.452, "PBEsol": -0.453, "LAK": -0.444, "HSE06": -0.472}}, "transverse_magnetoresistance_at_100_T_nm_percent": {"r²SCAN": 0.027, "PBEsol": 0.027, "LAK": 0.027, "HSE06": 0.028}}, "structure_in_r²SCAN": {"conventional_cell": {"lengths_A": [7.3104, 9.22, 6.3783], "angles_deg": [90.0, 90.0, 90.0]}, "primitive_vectors_A": [[7.3104, 0.0, 0.0], [0.0, 9.22, 0.0], [0.0, 0.0, 6.3783]], "fractional_sites": [["Y", 0.0461, 0.25, 0.133], ["Y", 0.4539, 0.75, 0.633], ["Y", 0.9539, 0.75, 0.867], ["Y", 0.5461, 0.25, 0.367], ["Y", 0.1748, 0.0657, 0.6706], ["Y", 0.3252, 0.9343, 0.1706], ["Y", 0.8252, 0.5657, 0.3294], ["Y", 0.6748, 0.4343, 0.8294], ["Y", 0.8252, 0.9343, 0.3294], ["Y", 0.6748, 0.0657, 0.8294], ["Y", 0.1748, 0.4343, 0.6706], ["Y", 0.3252, 0.5657, 0.1706], ["Ru", 0.386, 0.25, 0.9666], ["Ru", 0.114, 0.75, 0.4666], ["Ru", 0.614, 0.75, 0.0334], ["Ru", 0.886, 0.25, 0.5334]]}, "notes_on_the_results": {"doubts": ["In HSE06 the program warned of a possible lower state, with a gap or unpaired spins, though true metals can get that warning too. None was searched for.", "In r²SCAN its bands' parts of the mean Hall coefficient for equal paths nearly cancel, so unequal scattering could change even its sign."]}, "run_times": ["r²SCAN relaxation of the crystal, with a search for lower electronic states, in our DFT code (16 atoms): 551 s on 32 vCPUs (Intel Xeon).", "r²SCAN Fermi sheets at 295 K, with their orbits in a magnetic field, in our DFT code, in which at least one calculation stopped for want of memory: 169 s on 16 vCPUs (AMD EPYC).", "r²SCAN Fermi sheets at 295 K, with their orbits in a magnetic field, in our DFT code (16 atoms): 108 s on 16 vCPUs (Intel Xeon).", "r²SCAN Fermi sheets at 0 K, with their orbits in a magnetic field, in our DFT code, 2 runs (16 atoms): 46 to 290 s each on 16 vCPUs (AMD EPYC, Intel Xeon).", "PBEsol Fermi sheets at 295 K, with their orbits in a magnetic field, in our DFT code, in which at least one calculation stopped for want of memory: 115 s on 16 vCPUs (AMD EPYC).", "PBEsol Fermi sheets at 295 K, with their orbits in a magnetic field, in our DFT code (16 atoms): 77 s on 16 vCPUs (AMD EPYC).", "LAK Fermi sheets at 295 K, with their orbits in a magnetic field, in our DFT code, in which at least one calculation stopped for want of memory: 324 s on 16 vCPUs (Intel Xeon).", "LAK Fermi sheets at 295 K, with their orbits in a magnetic field, in our DFT code (16 atoms): 125 s on 16 vCPUs (Intel Xeon).", "HSE06 Fermi sheets at 295 K, with their orbits in a magnetic field, in our DFT code, in which at least one calculation stopped for want of memory: 434 s on 16 vCPUs (Intel Xeon).", "HSE06 Fermi sheets at 295 K, with their orbits in a magnetic field, in our DFT code (16 atoms): 90 s on 16 vCPUs (AMD EPYC).", "r²SCAN with spin–orbit coupling Fermi sheets at 295 K, with their orbits in a magnetic field, in our DFT code, in which at least one calculation stopped for want of memory: 1,897 s on 16 vCPUs (Intel Xeon).", "r²SCAN with spin–orbit coupling Fermi sheets at 295 K, with their orbits in a magnetic field, in our DFT code (16 atoms): 225 s on 16 vCPUs (Intel Xeon).", "r²SCAN Fermi sheets at 295 K, for the sum over their triangles, in our DFT code (16 atoms): 377 s on 16 vCPUs (AMD EPYC).", "PBEsol Fermi sheets at 295 K, for the sum over their triangles, in our DFT code (16 atoms): 564 s on 16 vCPUs (Intel Xeon).", "LAK Fermi sheets at 295 K, for the sum over their triangles, in our DFT code (16 atoms): 634 s on 16 vCPUs (AMD EPYC 9755).", "HSE06 Fermi sheets at 295 K, for the sum over their triangles, in our DFT code (16 atoms): 983 s on 16 vCPUs (AMD EPYC).", "r²SCAN with spin–orbit coupling Fermi sheets at 295 K, for the sum over their triangles, in our DFT code, in which at least one calculation stopped for want of memory: 331 s on 16 vCPUs (Intel Xeon).", "r²SCAN with spin–orbit coupling Fermi sheets at 295 K, for the sum over their triangles, in our DFT code (16 atoms): 1,003 s on 32 vCPUs (Intel Xeon)."]}